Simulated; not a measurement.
{"formula": "Ag3AuSeS", "space_group": "I2_13", "property": "point defect", "of": {"defect": "S on Se's site"}, "method": {"name": "r²SCAN supercell at one k-point, searched from several starting structures in PBEsol, corrected for its size, and set against HSE06's band edges", "program": "VASP 6.6.1, with our DFT code for the band edges and the permittivity, and pydefect 0.10.1 for the correction"}, "notes": ["Charges from +2 to −2 were calculated, in a supercell of 48 atoms whose images lie 9.9 Å apart. There, at one mean-value k-point, away from Γ, VASP relaxed 15 defect structures with PBEsol, and then, with r²SCAN, the best at each charge that the defect held. A relaxation stops, often at its first step in the second functional, once it is predicted to gain under 4 meV more in the first or 8 meV in the second, and that gain is counted. One that runs out of steps may have up to 50 meV left. The size correction (after Kumagai and Oba) uses a static permittivity of 21, from our DFT code's perturbation theory with r²SCAN. That functional gives this crystal a direct gap of only 0.49 eV, so the permittivity is a rough one, from a coarse k-mesh that avoids the points of high symmetry.", "An electron that might trap itself beside it wasn't sought. Only the nearest neighbours are listed, so longer bonds may be left out.", "The remaining notes are on the crystal's structure and ground state.", "r²SCAN puts Cu's and Ag's filled d levels too high, so such a compound's gap is typically 0.6 to 1.1 eV too narrow, and can close."], "values": {"host_band_gap_eV": 1.0, "stable_charges": [0], "transition_levels": [], "formation_energy_with_fermi_level_at_valence_band_top_eV": {"0": -0.01}, "formation_energy_with_fermi_level_in_mid_gap_eV": -0.01, "growth_for_these_energies": {"favours_the_defect": "most", "chemical_potentials_from_elements_at_0_K_eV": {"S": 0.0, "Se": -0.04}, "in_equilibrium_with": ["solid Ag₂S from the Materials Project", "solid AgAuS from our own calculations", "solid Ag₃AuSe₂ from the Materials Project"]}}, "structure": {"cell": {"a": 9.905}, "sites": [["Ag", "12b", 0.3694, 0, 0.25], ["Ag", "12b", 0.8633, 0, 0.25], ["Au", "8a", 0.1245, 0.1245, 0.1245], ["Se", "8a", 0.4808, 0.4808, 0.4808], ["S", "8a", 0.2622, 0.2622, 0.2622]], "relaxed_in": "r²SCAN", "starting_structure": "a calculated one from the Materials Project"}, "ground_state": {"method": "r²SCAN", "program": "our DFT code", "energy_above_hull_meV_per_atom": 5, "magnetic_order": "none"}, "notes_on_the_results": {"notes": ["Aligned by the mean electrostatic potential, HSE06's valence-band top lies 0.42 eV below r²SCAN's, and its conduction-band bottom 0.12 eV above r²SCAN's, whose gap is 0.46 eV with the supercell's settings. These values leave out spin–orbit coupling, which widens the ground state's gap by 0.02 eV. Unless it is said below, a deep level stays put while those edges move, so its depth changes by that edge's shift.", "The defect is neutral at every Fermi level, with no level in the gap.", "At a charge of 0, it has 1 Au at 2.33 Å and 6 Ag at 2.66 to 2.88 Å, where Se had 1 Au at 2.47 Å and 6 Ag at 2.73 to 2.92 Å.", "These energies put the crystal 5 meV per atom above its competing phases of other formulas, which is within the functional's error, so it is taken as level with them, which narrows the chemical potentials' range or fixes them.", "When neutral it costs about nothing, so it mixes freely with the host."], "on_the_method": {"known_error": "This sort of defect wasn't checked systematically, but donors' levels deeper than 0.1 eV were 0.4 eV from measured ones on average, and anion vacancies' 0.6 eV; formation energies were 0.5 eV off for Schottky and Frenkel pairs, nearly all in halides, and a like calculation of neutral oxygen vacancies was 0.8 eV off."}}, "run_times": {"this_property": ["Our DFT code, HSE06 single point with band energies (24 atoms, 32 k-points, bands at 1 k-point): 2.5 min on 32 vCPUs (Intel Xeon).", "Our DFT code, r²SCAN single point with band energies (24 atoms, 32 k-points, bands at 4 k-points): 40 s on 4 vCPUs (Intel Xeon).", "Our DFT code, r²SCAN DFPT permittivity and Born charges with their ground state (24 atoms, 3×3×3 k-mesh): 20 min on 16 vCPUs (Intel Xeon).", "Our DFT code, r²SCAN DFPT Γ-point phonons with their ground state (24 atoms, 3×3×3 k-mesh): 68 min on 16 vCPUs (AMD EPYC).", "pydefect, finite-size charge corrections, 12 runs: 2 to 3 s each on 4 vCPUs (AMD EPYC), summing to 26 s.", "Its runs, timed or not, include those on the perfect crystal, and any on an element, but not those behind its hull of competing phases."]}}